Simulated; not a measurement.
{"formula": "Pd9Au2In", "space_group": "P4/mmm", "property": "relaxed structure and formation energy", "method": {"name": "r²SCAN", "program": "dft", "known_error": "On alloys and other crystals with few anions or none in our tests, it missed measured formation enthalpies by 0.05 eV per atom and volumes by 1.5% on average. Its competing phases and elements may have used any of our builds. Put on one zero, their energies agreed within 0.13 meV per atom in nine of ten, but about one magnetic run in fifty ended in another state."}, "notes": ["A learned potential took the relaxation's first steps, and DFT finished it. No distortion of lower symmetry was looked for, except any that an order of spins or orbitals brings, so the crystal may be unstable against one.", "The values with spin–orbit coupling rest on a further run, with no atom moved. All the others leave it out.", "The hull is built from a list of measured and predicted phases of these elements, in the same method. Most of those were relaxed by a learned potential and then loosely by DFT, which in a few left the potential's cell as it was.", "In our tests the cohesive energies of 22 transition metals missed by 0.4 eV per atom on average, and a compound carries its elements' errors in proportion.", "The states at the Fermi level are averaged over about 0.1 eV.", "A label such as Pd1 counts that element's sites, in the structure's order.", "The formation energy is relative to fcc Pd (ferromagnetic in r²SCAN, unlike the real metal; the moments lower that metal by about 10 meV per Pd atom), fcc Au and tetragonal In.", "Our list of phases has no other structure of this formula, so none was compared."], "structure": {"cell": {"a": 3.983, "c": 11.847}, "sites": [["Pd", "1a", 0, 0, 0], ["Pd", "2e", 0, 0.5, 0.5], ["Pd", "2g", 0, 0, 0.3338], ["Pd", "4i", 0, 0.5, 0.1668], ["Au", "2h", 0.5, 0.5, 0.334], ["In", "1c", 0.5, 0.5, 0]], "relaxed_in": "r²SCAN", "before_relaxation": {"source": "a calculated one from the Alexandria database", "space_group": "P4/mmm", "cell": {"a": 4.023, "c": 11.978}, "sites": [["Pd", "1a", 0, 0, 0], ["Pd", "2e", 0, 0.5, 0.5], ["Pd", "2g", 0, 0, 0.3338], ["Pd", "4i", 0, 0.5, 0.1669], ["Au", "2h", 0.5, 0.5, 0.334], ["In", "1c", 0.5, 0.5, 0]]}}, "values": {"formation_energy_eV_per_atom": -0.206, "energy_above_hull_meV_per_atom": 10, "cohesive_energy_eV_per_atom": 4.05, "band_gap_eV": 0.0, "states_at_fermi_level_per_eV_per_atom": 0.96, "unenhanced_sommerfeld_coefficient_mJ_per_K2_per_mol_of_atoms": 2.27, "density_g_per_cm3": 12.96, "volume_Å3_per_atom": 15.66, "magnetic_order": "none", "formation_energy_with_spin_orbit_eV_per_atom": -0.211, "band_gap_with_spin_orbit_eV": 0.0, "states_at_fermi_level_with_spin_orbit_per_eV_per_atom": 0.96, "dimensions_of_bonding": 3, "is_polar": false, "nearest_neighbours_Å": {"Pd–Au": 2.8, "Pd–Pd": 2.8, "Pd–In": 2.81}, "neighbours": {"Pd1": "8 Pd at 2.81 Å and 4 In at 2.82 Å [cuboctahedron]", "Pd2": "4 Au at 2.80 Å and 8 Pd (4 at 2.80 and 4 at 2.82 Å) [cuboctahedron]", "Pd3": "8 Pd (4 at 2.80 and 4 at 2.81 Å) and 4 Au at 2.82 Å [cuboctahedron]", "Pd4": "8 Pd (4 at 2.81 and 4 at 2.82 Å), 2 In at 2.81 Å and 2 Au at 2.81 Å [cuboctahedron]", "Au": "12 Pd (4 at 2.80, 4 at 2.81 and 4 at 2.82 Å) [cuboctahedron]", "In": "12 Pd (8 at 2.81 and 4 at 2.82 Å) [cuboctahedron]"}, "shortest_distances_of_other_pairs_Å": {"Au–Au": 3.93, "Au–In": 3.96, "In–In": 3.98}, "lowest_mixture_of_other_formulas": [{"formula": "Pd8Au2In", "space_group": "C2/m", "share_of_atoms": 0.917, "formation_energy_eV_per_atom": -0.236, "structure_is_by_analogy": true}, {"formula": "Pd", "share_of_atoms": 0.083}], "energy_above_that_mixture_meV_per_atom": 10}, "notes_on_the_results": {"notes": ["The relaxed crystal is itself among the listed phases, one from Alexandria.", "No lower state came from starting with parallel or opposed spins."]}, "run_times": {"relaxation_and_ground_state": ["The learned potential PET-MAD, first guess at the structure, which DFT may not use (12 atoms): 16 s on 4 vCPUs (AMD EPYC).", "r²SCAN single point, 16 runs (12 atoms): from 10 s (243 k-points, light settings) to 33 s (243 k-points, spin-polarised, light settings) on 4 vCPUs, summing to 6.7 min.", "r²SCAN single point, 6 runs (spin-polarised, light settings): from 13 s (24 atoms, 98 k-points) to 39 s (12 atoms, 243 k-points) on 16 vCPUs, summing to 2.1 min.", "r²SCAN relaxation (12 atoms, 196 k-points, 5 steps): 8 s on 16 vCPUs (AMD EPYC).", "r²SCAN single point with band energies (12 atoms, 256 k-points, bands at 126 k-points): 11 s on 16 vCPUs (AMD EPYC).", "r²SCAN single point with density of states (12 atoms, 150 k-points, 1,200-point k-mesh for the density of states): 11 s on 16 vCPUs (AMD EPYC).", "r²SCAN+SOC single point with density of states (12 atoms, 150 k-points, 1,200-point k-mesh for the density of states): 83 s on 16 vCPUs (Intel Xeon).", "Together these used 92 vCPU-minutes."]}}